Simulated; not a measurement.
{"property": "capture of carriers at a defect's level", "host": "4H-SiC", "formula": "SiC", "space_group": "P6_3mc", "defect": "P on a site of C next to a vacancy of Si", "symbol": "P_C–v_Si", "level": "(0/-1)", "lies_on": "the hexagonal site of Si and the quasi-cubic site of C", "method": "Every value is calculated by DFT, and not measured, in our plane-wave PAW DFT code. Each is under its method's name: the screened hybrid HSE06; DD-r²SCAN, which is r²SCAN with a share of 1/ε∞ = 0.151 of unscreened exact exchange; the middle-range hybrid HISS; or plain r²SCAN, whose gap is too narrow. The cell has 160 sites, on r²SCAN's lattice, with a shifted 2×2×2 k-mesh and smooth cutoffs centred on 390 eV (HSE06, DD-r²SCAN, HISS and r²SCAN). Each charge's start came from a search of many sites, shapes and spins in r²SCAN and HSE06, on an earlier build. HSE06 relaxed those starts. To find two states that a downhill path joins, one charge's structure is then given the other charge and relaxed. Each method relaxed both states at those spins, and followed each along the line through the minima, with closed shells kept unpolarised. Lower electronic states were searched for at both minima's structures, and not at the other points. The points take a looser SCF tolerance than the default, which moved a test's energy by under 0.2 meV. Where the carrier leaves its orbital on the defect, the difference of the two curves is extended as a straight line. Levels have Kumagai and Oba's correction (Phys. Rev. B 89, 195205), and count from that method's own band edges. The ions beyond the cell are added, as a second vibration that a point charge displaces, to the relaxation energies, Huang–Rhys factors, light, barriers and cross-sections. Cross-sections follow Alkauskas, Yan and Van de Walle (Phys. Rev. B 90, 075202), on each method's anharmonic curves. All take HSE06's electron–phonon coupling with the bands within 26 meV of the edge, uncorrected for the cell's charge, and a point charge's Sommerfeld factor at HSE06's harmonic mean mass. That analysis is by our own code. There is no spin–orbit coupling, dispersion term, vibrational entropy or narrowing of the gap by vibrations.", "lab_check": {"result": "This kind missed most of the marks that were set before it was compared with measurements. Only its levels passed. The figures are HSE06's, mostly for Si, Ge and GaN, and no gate oxide or silicon nitride was checked.", "levels": "Passed in HSE06 and DD-r²SCAN, and missed in the other two. 55 of 57 were found, and missed by 0.13 eV on average (10% of the gap), and by up to 0.67. DD-r²SCAN's missed by 0.13, HISS's by 0.18 and r²SCAN's by 0.28. Differences within a host missed by 0.14 eV, which is 90% of their mean size, though those over 0.2 eV had the right sign in 93% of pairs. The only three in oxides (Ga₂O₃ and ZnO) were all about 0.4 eV too shallow (34 to 71% of their depth). HSE06's gaps of GaN and AlN are 8% too narrow, and the other hybrids' 5 to 16% too wide. Oxides' gaps may be further off.", "relaxation_energies": "Missed. 20 were too large by 0.17 eV on average (53% of the measured mean), as an offset and not a factor, and the other hybrids' were larger still. In GaN about 0.07 eV of that comes from how the measured ones are defined. Changes within a host were good to 28%, and those over 0.1 eV had the right sign in 96% of pairs. Ten phonon energies were 37% too low, largely as they leave out the ions beyond the cell.", "light": "Missed. All 16 energies were too low, by 0.45 eV on average (17%; DD-r²SCAN's missed by 12% and HISS's by 11%) and by up to 1.3 in ZnO, though changes over 0.2 eV within a host all had the right sign. Ten widths in GaN were within 11% on average, but their order was unreliable.", "cross_sections": "Missed badly. 30 of 44 got a value. The 16 that release under three times their relaxation energy were off by a median factor of 10, and by up to 10⁵. The other 14 were off by a median factor of about 6,000, and by up to 10¹⁰ or more, nearly all too low, as were all 7 at attractive centres.", "barriers": "Missed. The cross-sections' own had a value for only 11, which missed by 0.02 eV on average, or as much as their size. Of the 16 classical barriers on the curves, 8 were under 0.1 eV, and the rest were 0.12 to 2.3 eV. So a high barrier or a small cross-section here doesn't show that the real capture is slow."}, "known_error": "A random sample, of 69 levels of 25 defects, was repeated in HSE06 in a cell about twice as large, at one k-point. In gaps over 2 eV the levels moved by 0.3% of the gap on average, the relaxation energies by 1.5% of their mean and the barriers by 5% of theirs. In narrower gaps those were 1.3%, 7% and 27%, the last mostly in a few cases. Cross-sections typically moved under twofold, but at worst by over 10⁵ (in Ge). By the later, fuller set of those repeats, about one in nine distances between the minima, and one in seven Huang–Rhys factors, moved by 10% or more. Searching 26 crossings in all coordinates changed their barriers by about 20% of their mean, and lowered 5 by over 0.1 eV. In a small cell, VASP's HSE06 repeated 172 sums of the two relaxation energies to 0.3% of their mean in the wider gaps, and to 0.5% in the narrower. In one more it ended in another electronic state, and was 55% higher. A barrier that rests on an extended curve is rough. Searching 61 defects again, with three times the random moves, found a lower state at 7 of their 183 stable charges (4%).", "definitions": "Q is the mass-weighted distance along the straight line from the higher charge's minimum (x = 0) to the lower's (x = 1). A charge's relaxation energy is its energy at the other's structure above its own minimum. Its phonon energy is from the cell's curvature along Q about that minimum, and its Huang–Rhys factor counts the phonons in its relaxation. A barrier on the curves is the least classical energy at which the two states meet, with the carrier at its band's edge. Tunnelling or a crossing off the line can make a real activation energy far lower, and a repulsive centre's field adds to it. Marcus's is (released − λ)²/4λ, for the mean relaxation energy λ, where the two are within twofold. A capture is inverted if it releases more than the final charge's relaxation energy. Light's energies are vertical ones, between the level and that band's edge. They're given where they lie in the gap and both charges keep the carrier on the defect, and don't show that it glows. A width is at half height, for a Gaussian. It takes one vibration along the line for all those in the cell, and so is narrower than they would give wherever soft and stiff ones both take part. A cross-section is for direct capture by many phonons alone, into one final structure, and is the coefficient over √(3kT/m), with the density-of-states mass. It leaves out capture through excited or hydrogen-like states, other vibrations, Auger capture and light, so a real one can be far larger. The carrier is taken to be in its band, though many oxides trap holes by themselves. A host's atom between the sites, with an empty site beside it, has sometimes just swung aside by about 1 Å, with its bonds whole. A small v is a vacancy.", "notes_with_values_in_HSE06_unless_they_name_another_method": ["Some of these results are doubtful; see the notes after them."], "band_gap_eV": {"HSE06": 3.14, "DD-r²SCAN": 3.5, "HISS": 3.68, "r²SCAN": 2.61}, "level_above_valence_band_eV": {"HSE06": 3.21, "DD-r²SCAN": 3.25, "HISS": 3.69, "r²SCAN": 2.58}, "distance_between_the_minima_u½Å": {"HSE06": 6.56, "DD-r²SCAN": 6.83, "HISS": 6.86, "r²SCAN": 6.81}, "longest_move_of_an_atom_Å": {"HSE06": 0.92, "DD-r²SCAN": 0.99, "HISS": 0.98, "r²SCAN": 0.99}, "part_of_each_relaxation_energy_from_ions_beyond_the_cell_eV": 0.09, "states": [{"charge": 0, "net_spin_μB": 1, "structure_in_HSE06": "One P lies on a 4-fold site of Si, with 3 C at 1.85 to 1.88 Å. A 4-fold site of C is empty, 1.92 Å from the P.", "relaxation_energy_eV": {"HSE06": 1.97, "DD-r²SCAN": 1.86, "HISS": 2.17, "r²SCAN": 1.66}, "phonon_energy_meV": {"DD-r²SCAN": 41, "HISS": 42}, "Huang_Rhys_factor": {"DD-r²SCAN": 44.0, "HISS": 50.0}}, {"charge": -1, "net_spin_μB": 0, "structure_in_HSE06": "One P lies about midway between a 4-fold site of Si and a 4-fold site of C, both empty, with 3 C at 2.25 to 2.33 Å and 3 Si at 2.36 to 2.38 Å.", "phonon_energy_meV": {"DD-r²SCAN": 38, "HISS": 39}}], "electron_capture": {"reaction": "P_C–v_Si(0) + e⁻ → P_C–v_Si(-1)", "centre": "neutral", "energy_released_eV": {"HSE06": -0.06, "DD-r²SCAN": 0.25, "HISS": -0.01, "r²SCAN": 0.03}, "barrier_rests_on_an_extended_curve_in": "DD-r²SCAN and HISS", "absorbed_light_that_frees_the_carrier_eV": {"HSE06": 1.9, "DD-r²SCAN": 2.11, "HISS": 2.16, "r²SCAN": 1.68}}, "hole_capture": {"reaction": "P_C–v_Si(-1) + h⁺ → P_C–v_Si(0)", "centre": "attractive", "energy_released_eV": {"HSE06": 3.21, "DD-r²SCAN": 3.25, "HISS": 3.69, "r²SCAN": 2.58}, "barrier_on_the_curves_eV": {"DD-r²SCAN": "not found, as the level stops moving", "HISS": "not found, as the level stops moving"}, "emitted_light_eV": {"HSE06": 1.24, "DD-r²SCAN": 1.39, "HISS": 1.52, "r²SCAN": 0.92}}, "agreement_between_methods": {"the_level_lies": {"outside the gap": "HSE06 and HISS", "in the gap's upper half": "DD-r²SCAN and r²SCAN"}}, "atoms_in_HSE06": {"orbital_that_takes_the_carrier": "By Löwdin's projections at x = 0.75 and one k-point, which can make like atoms differ, it has 17% on Si2 (mostly p), 16% on Si1 (mostly p), 14% on C2 (mostly p), 12% on C1 (mostly p) and 8% on P1 (mostly p), and 5% on the half of the atoms that is furthest from the defect.", "bonds_and_near_distances_that_change_most_Å_from_0_to_-1": ["Si3–P1 3.153 → 2.362", "Si2–P1 3.074 → 2.376", "Si1–P1 3.046 → 2.364", "Si2–Si1 2.635 → 3.189", "C2–P1 1.856 → 2.332", "C3–P1 1.882 → 2.317"], "columns": "atom | place at x = 0, in Å from the defect's middle | move to x = 1, in Å | moments at x = 0 and 1, in μB | Bader charges likewise", "nearest_atoms": ["P1 | 0.00 0.91 0.32 | 0.01 -0.87 -0.32 | 0.04 0.00 | 1.29 -0.51", "Si1 | 1.31 -1.85 0.30 | 0.29 0.17 0.09 | 0.09 0.00 | 2.06 2.40", "Si2 | -1.33 -1.86 0.32 | -0.26 0.20 0.08 | 0.09 0.00 | 2.06 2.36", "C1 | 1.50 1.81 -0.29 | 0.04 -0.16 -0.06 | 0.00 0.00 | -2.60 -2.45", "C2 | -1.50 1.80 -0.29 | -0.08 -0.10 -0.07 | 0.00 0.00 | -2.59 -2.50", "C3 | -0.01 0.93 2.20 | 0.01 -0.14 0.00 | 0.02 0.00 | -2.55 -2.48", "Si3 | 0.00 -0.94 -2.24 | 0.00 0.19 0.01 | 0.33 0.00 | 2.12 2.45"]}, "host_crystal": {"primitive_cell_Å": ["3.0779 0.0000 0.0000", "-1.5390 2.6655 0.0000", "0.0000 0.0000 10.0772"], "supercell_matrix": [[0, 4, 0], [2, -1, -1], [-5, -2, 0]], "nearest_image_Å": 12.3, "means_over_directions_in_r²SCAN": {"optical_permittivity": 6.64, "static_permittivity": 10.0, "mean_longitudinal_optical_phonon_meV": 121}, "masses_of_one_band_and_valley_in_HSE06": {"electron": {"density_of_states": 0.35, "harmonic_mean": 0.34}, "hole": {"density_of_states": 1.6, "harmonic_mean": 0.68}}}, "notes_on_the_results": {"notes_with_values_in_HSE06_unless_they_name_another_method": ["The search for starts, in HSE06 or r²SCAN, met a state well under its own lowest P_C–v_Si(0), at this charge or another, in which the host had rearranged further or another defect had formed. That state wasn't taken as a start.", "In the search for starts P_C–v_Si(0) had another spin within 0.1 eV, so its spin is undecided.", "In P_C–v_Si(0) an atom has taken another's site.", "The search for starts, in HSE06 or r²SCAN, met a state well under its own lowest P_C–v_Si(-1), at this charge or another, in which the host had rearranged further or another defect had formed. That state wasn't taken as a start.", "In HSE06 and HISS the level lies outside the gap, so one of the two charges would give up its carrier to a band.", "In HSE06 and r²SCAN the two states didn't keep one localised orbital and their own minima along the line, so there are no curves.", "In DD-r²SCAN and HISS the level stops moving along the line before it reaches the valence band. An excited state, which an extended curve may follow, or other motions could still take it there, so this doesn't show that holes are captured slowly.", "In DD-r²SCAN and HISS the carrier moves to other atoms on the way to the valence band, and the curves follow it. Its first orbital might still reach the band.", "In DD-r²SCAN and HISS the carrier changes its orbital on the defect between the minima. The curves keep to one orbital, so barriers beyond that change are less sure.", "In DD-r²SCAN and HISS an atom moves by over 0.6 Å, so one straight vibration describes the change only roughly."]}, "run_times": ["HSE06 relaxation and search for lower electronic states in our DFT code, 3 runs (159 atoms): 18 to 35 s each on one H200.", "HSE06 in our DFT code: both charges' relaxations, the points of both curves, and the searches for lower electronic states (159 atoms): 194 s on one H200.", "HSE06 relaxation of the perfect supercell, and band edges in the primitive cell, in our DFT code (160 atoms): 12 s on one H200.", "HSE06 electron–phonon couplings with the band edges in our DFT code (159 atoms): 93 s on one H200.", "DD-r²SCAN in our DFT code: both charges' relaxations, the points of both curves, and the searches for lower electronic states (159 atoms): 270 s on one H200.", "DD-r²SCAN relaxation of the perfect supercell, and band edges in the primitive cell, in our DFT code (160 atoms): 15 s on one H100.", "HISS in our DFT code: both charges' relaxations, the points of both curves, and the searches for lower electronic states (159 atoms): 308 s on one H200.", "HISS relaxation of the perfect supercell, and band edges in the primitive cell, in our DFT code (160 atoms): 33 s on one H200.", "r²SCAN in our DFT code: both charges' relaxations, the points of both curves, and the searches for lower electronic states (159 atoms): 800 s on 32 vCPUs (AMD EPYC).", "r²SCAN relaxation of the perfect supercell, and band edges in the primitive cell, in our DFT code (160 atoms): 17 s on 32 vCPUs (AMD EPYC)."]}